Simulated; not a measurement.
{"series": "Loss of a proton from Pb(II) with 1 × 1-hydroxyethane-1,1-diphosphonate, at a net charge of q", "what_changes": "the net charge q, by protons", "about": "These values are gathered from the members' own records, and the series may have further members that aren't given here. A pair of members is compared in the methods that have both. The methods disagree on it if two put it in opposite orders, each by more than any stated margin, and it's otherwise too close to tell if one is within that margin. Signs are counted likewise. A percentage is null where the mean size is within the margin. Agreement between methods doesn't show that they're right.", "quantities": [{"quantity": "pKa, with 12 outer waters", "methods_and_checks": ["Single points in def2-TZVPD and SMD water, with any CCSD(T) in a local approximation (DLPNO) and near its basis limit, on B3LYP-D4's structures and vibrations of the lowest forms that a learned potential proposed, at 25 °C. Any CCSD(T) has ωB97M-V's outer waters. All methods share their arrangements, which scatter by about 6 kJ/mol a solute, so small differences between members may be chance. Against 183 pKa values of complexes and oxoacids that were measured, or follow from measured constants, ωB97M-V's values with 12 outer waters were 1.6 powers of ten off on average (26% of their mean size), with a mean error of −0.3. The other methods' average misses were: PBE0-D3(BJ) 2.2, r²SCAN-D4 2.6, CCSD(T) 2.1 (on 81). Between like-charged cases that differ only in the ion or the ligand, the 1548 changes were off by 55% of their measured mean size, and 90% of the 1221 of a power of ten or more had the right sign. Within one oxidation state, the 563 changes were off by 80% of their measured mean size, and 85% of the 362 of a power of ten or more had the right sign. The check of ωB97M-V, whose marks were 2 powers of ten, 50% and 85%, was missed. "], "members": [{"member": "q = +1", "note": "[Pb(C₂H₇O₇P₂)(H₂O)₄]⁺ ⇌ [Pb(C₂H₆O₇P₂)(H₂O)₃] + H₂O + H⁺.", "ωB97M-V": 1.5, "PBE0-D3(BJ)": -1.1, "r²SCAN-D4": 0.3}, {"member": "q = 0", "note": "[Pb(C₂H₆O₇P₂)(H₂O)₃] ⇌ [Pb(C₂H₅O₇P₂)(H₂O)₃]⁻ + H⁺.", "ωB97M-V": 3.8, "PBE0-D3(BJ)": 3.7, "r²SCAN-D4": 3.0}, {"member": "q = −1", "note": "[Pb(C₂H₅O₇P₂)(H₂O)₃]⁻ ⇌ [Pb(C₂H₄O₇P₂)(H₂O)]²⁻ + 2 H₂O + H⁺.", "ωB97M-V": 3.5, "PBE0-D3(BJ)": 2.7, "r²SCAN-D4": 1.7}], "agreement": {"margin": 0.5, "all methods": {"on_each_member's_sign": {"agree": 2, "disagree": 1}, "on_each_pair's_order": {"agree": 2, "disagree": 0, "too_close_to_tell": 1}}, "PBE0-D3(BJ) against ωB97M-V": {"on_each_member's_sign": {"agree": 2, "disagree": 1}, "on_each_pair's_order": {"agree": 2, "disagree": 0, "too_close_to_tell": 1}, "mean_difference": -1.17, "mean_absolute_difference_as_percent_of_the_mean_size": 39.8, "mean_absolute_difference_in_changes_between_members_as_percent_of_their_mean_size": 108.7}, "r²SCAN-D4 against ωB97M-V": {"on_each_member's_sign": {"agree": 2, "disagree": 0, "too_close_to_tell": 1}, "on_each_pair's_order": {"agree": 2, "disagree": 0, "too_close_to_tell": 1}, "mean_difference": -1.27, "mean_absolute_difference_as_percent_of_the_mean_size": 43.2, "mean_absolute_difference_in_changes_between_members_as_percent_of_their_mean_size": 43.5}}}, {"quantity": "pKa, with no outer waters", "methods_and_checks": ["Single points in def2-TZVPD and SMD water, with any CCSD(T) in a local approximation (DLPNO) and near its basis limit, on B3LYP-D4's structures and vibrations of the lowest forms that a learned potential proposed, at 25 °C. Each species' form was chosen by ωB97M-V, allowing for outer waters, and so needn't be its lowest without them, or in another method. Against 184 pKa values of complexes and oxoacids that were measured, or follow from measured constants, ωB97M-V's values with no outer waters were 3.7 powers of ten off on average (61% of their mean size), with a mean error of −1.6. The other methods' average misses were: PBE0-D3(BJ) 3.7, r²SCAN-D4 3.6, LC-ωPBE-D3(BJ) 3.8, CCSD(T) 4.3 (on 98). Between like-charged cases that differ only in the ion or the ligand, the 1583 changes were off by 91% of their measured mean size, and 87% of the 1256 of a power of ten or more had the right sign. Within one oxidation state, the 564 changes were off by 118% of their measured mean size, and 85% of the 363 of a power of ten or more had the right sign. The check of ωB97M-V, whose marks were 2 powers of ten, 50% and 85%, was missed. "], "members": [{"member": "q = +1", "note": "[Pb(C₂H₇O₇P₂)(H₂O)₄]⁺ ⇌ [Pb(C₂H₆O₇P₂)(H₂O)₃] + H₂O + H⁺.", "ωB97M-V": -4.2, "PBE0-D3(BJ)": -1.9, "r²SCAN-D4": -2.8, "LC-ωPBE-D3(BJ)": -2.0}, {"member": "q = 0", "note": "[Pb(C₂H₆O₇P₂)(H₂O)₃] ⇌ [Pb(C₂H₅O₇P₂)(H₂O)₃]⁻ + H⁺.", "ωB97M-V": 5.7, "PBE0-D3(BJ)": 8.4, "r²SCAN-D4": 6.9, "LC-ωPBE-D3(BJ)": 8.2}, {"member": "q = −1", "note": "[Pb(C₂H₅O₇P₂)(H₂O)₃]⁻ ⇌ [Pb(C₂H₄O₇P₂)(H₂O)]²⁻ + 2 H₂O + H⁺.", "ωB97M-V": 2.7, "PBE0-D3(BJ)": 6.3, "r²SCAN-D4": 5.1, "LC-ωPBE-D3(BJ)": 4.9}], "agreement": {"margin": 0.5, "all methods": {"on_each_member's_sign": {"agree": 3, "disagree": 0}, "on_each_pair's_order": {"agree": 3, "disagree": 0}}, "PBE0-D3(BJ) against ωB97M-V": {"on_each_member's_sign": {"agree": 3, "disagree": 0}, "on_each_pair's_order": {"agree": 3, "disagree": 0}, "mean_difference": 2.87, "mean_absolute_difference_as_percent_of_the_mean_size": 68.3, "mean_absolute_difference_in_changes_between_members_as_percent_of_their_mean_size": 13.1}, "r²SCAN-D4 against ωB97M-V": {"on_each_member's_sign": {"agree": 3, "disagree": 0}, "on_each_pair's_order": {"agree": 3, "disagree": 0}, "mean_difference": 1.67, "mean_absolute_difference_as_percent_of_the_mean_size": 39.7, "mean_absolute_difference_in_changes_between_members_as_percent_of_their_mean_size": 12.1}, "LC-ωPBE-D3(BJ) against ωB97M-V": {"on_each_member's_sign": {"agree": 3, "disagree": 0}, "on_each_pair's_order": {"agree": 3, "disagree": 0}, "mean_difference": 2.3, "mean_absolute_difference_as_percent_of_the_mean_size": 54.8, "mean_absolute_difference_in_changes_between_members_as_percent_of_their_mean_size": 3.0}}}]}